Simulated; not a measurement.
{"subject": "Segregation of Mo to the coincidence interface of Ru(0001) with Ta-terminated WC-type TaN(0001)", "series": ["Guests at the coincidence interface of Ru(0001) with Ta-terminated WC-type TaN(0001), in which the guest changes", "Mo at the interfaces of Ru (hcp), in which the other material or the faces that meet changes"], "method": "Plane-wave PAW r²SCAN, at a cutoff of 510 eV, with no spin–orbit coupling, zero-point energy or entropy. The periodic cell has 187 sites and one guest for every 1.01 nm² of the interface, 10.8 Å from its images. Its size is fixed, and its second interface, whose atoms are held, is 13.0 Å away across the Ru. The learned potential PET-MAD proposed forms at the interface from 27 starts. r²SCAN relaxed 7 of those forms, mostly the likeliest to be lowest. The perfect crystal, in a cell of 96 sites, was searched likewise. The starts had the guest both on sites and in holes, and an atom that it replaces goes to the perfect crystal. A guest beside a vacancy wasn't tried, and a large one may lie lower there. Nor was it tried on the sites of the TaN or inside that, where it may lie lower. Relaxations ran to 0.015 eV/Å, looser than the program's default, on 4 k-points with a Gaussian smearing of 0.25 eV. Each energy is a single point on 25 k-points, at a smearing of 0.15 eV, with a search for lower electronic states, extrapolated to no smearing. In those the program solves a few k-points and interpolates to the rest, which isn't its default, and the search's trials take a coarser mesh. The other cells' meshes are about as dense. The other methods are such single points on r²SCAN's lowest structures, scaled to their own volume of Ru: PBEsol (480 eV, lengths × 0.9954) and RPBE (480 eV, lengths × 1.0116). Neighbours are an element's atoms up to 1.25 times as far as its nearest. A segregation energy is a form's energy less that of the guest's lowest form in the perfect crystal, so a negative one means that the interface binds it. Whether the guest would dissolve or precipitate isn't tested.", "known_errors": "In our tests on 6 cases at interfaces, twice the area moved the lowest segregation energy by 0.04 eV on average (8% of the mean size, and at most 0.11 eV), and the change in the work of separation by 0.07 eV on average (8% of the mean size, and at most 0.18 eV). Harder searches on other potentials found a form over 0.05 eV lower, in the bulk or at the interface, in none of 20 random cases, and on the faces in 4 of 20. None of those tests had a compound wire or SiO2. ", "lab_check": "Too few measurements could be compared to pass or fail our segregation energies at interfaces. Against the only one, a loosely measured enthalpy at Al's interface with Al₂O₃, r²SCAN bound the guest too weakly, by 57% of the measured size.", "clean_interface": {"method": "r²SCAN", "surface_cells_of_wire_and_partner": [16, 13], "angle_between_their_shortest_lattice_vectors_deg": 13.9, "wire_strain_percent": 0, "partner_principal_strains_percent": [2.2, 2.2], "wire_thickness_A": 13.0, "partner_thickness_A": 10.9, "wire_atoms_in_a_full_layer": 16, "wire_atoms_added_at_the_interface": 0, "wires_outer_layers": [{"atoms": 16, "spacing_from_the_partners_first_layer_A": 2.29}], "pairs_across_the_interface": {"Ru-N": {"shortest_A": 3.73}, "Ru-Ta": {"shortest_A": 2.5, "within_3.79_A": {"pairs_per_nm2": 53.3, "mean_A": 3.03}}}, "work_of_separation_J_m2": 5.61, "work_of_parting_one_layer_within_the_wire_J_m2": 4.87, "found_by": "learned potentials' searches over translations and the number of the wire's atoms, with the lowest forms relaxed in r²SCAN. The orientation and termination were chosen, and the interface was kept sharp."}, "in_the_perfect_crystal": [{"form": "in place of Ru", "r²SCAN": {"site_without_the_guest": {"neighbours": "12 Ru at a mean 2.67 Å", "Voronoi_volume_A3": 13.5}, "guest_to_neighbours_A": {"Ru": [2.65, 2.65, 2.65, 2.65, 2.65, 2.65, 2.72, 2.72, 2.72, 2.72, 2.72, 2.72]}, "guest_Voronoi_volume_A3": 13.7, "largest_move_of_the_host_A": 0.02, "guest_Bader_charge_e": 0.85}}], "at_the_interface": [{"form": "in place of Ru, 3.3 Å from the plane", "such_places_per_nm2": 2.96, "r²SCAN": {"site_without_the_guest": {"neighbours": "12 Ru at a mean 2.68 Å", "Voronoi_volume_A3": 13.6}, "guest_to_neighbours_A": {"Ru": [2.61, 2.64, 2.67, 2.67, 2.69, 2.7, 2.7, 2.7, 2.72, 2.72, 2.73, 2.75]}, "guest_Voronoi_volume_A3": 13.8, "largest_move_of_the_host_A": 0.04, "guest_Bader_charge_e": 0.86, "segregation_energy_eV": -0.12}}, {"form": "in place of Ru, 3.3 Å from the plane", "such_places_per_nm2": 2.96, "r²SCAN": {"site_without_the_guest": {"neighbours": "12 Ru at a mean 2.67 Å", "Voronoi_volume_A3": 13.5}, "guest_to_neighbours_A": {"Ru": [2.63, 2.66, 2.66, 2.67, 2.67, 2.7, 2.7, 2.7, 2.7, 2.71, 2.71, 2.72]}, "guest_Voronoi_volume_A3": 13.7, "largest_move_of_the_host_A": 0.04, "guest_Bader_charge_e": 0.85, "segregation_energy_eV": -0.1}}, {"form": "in place of Ru, 3.3 Å from the plane", "such_places_per_nm2": 2.96, "r²SCAN": {"site_without_the_guest": {"neighbours": "12 Ru at a mean 2.67 Å", "Voronoi_volume_A3": 13.4}, "guest_to_neighbours_A": {"Ru": [2.55, 2.63, 2.63, 2.67, 2.68, 2.69, 2.7, 2.71, 2.71, 2.72, 2.75, 2.75]}, "guest_Voronoi_volume_A3": 13.6, "largest_move_of_the_host_A": 0.06, "guest_Bader_charge_e": 0.85, "segregation_energy_eV": -0.03}}, {"form": "in place of Ru, 3.3 Å from the plane", "such_places_per_nm2": 2.96, "r²SCAN": {"site_without_the_guest": {"neighbours": "12 Ru at a mean 2.67 Å", "Voronoi_volume_A3": 13.4}, "guest_to_neighbours_A": {"Ru": [2.62, 2.62, 2.63, 2.66, 2.66, 2.68, 2.7, 2.7, 2.72, 2.72, 2.72, 2.75]}, "guest_Voronoi_volume_A3": 13.6, "largest_move_of_the_host_A": 0.08, "guest_Bader_charge_e": 0.85, "segregation_energy_eV": -0.02}}, {"form": "in place of Ru, 3.3 Å from the plane", "such_places_per_nm2": 2.96, "r²SCAN": {"site_without_the_guest": {"neighbours": "12 Ru at a mean 2.67 Å", "Voronoi_volume_A3": 13.5}, "guest_to_neighbours_A": {"Ru": [2.62, 2.65, 2.65, 2.66, 2.67, 2.67, 2.68, 2.71, 2.71, 2.72, 2.75, 2.76]}, "guest_Voronoi_volume_A3": 13.7, "largest_move_of_the_host_A": 0.04, "guest_Bader_charge_e": 0.85, "segregation_energy_eV": -0.01}}, {"form": "in place of Ru, 3.4 Å from the plane (the tightest site)", "such_places_per_nm2": 0.99, "r²SCAN": {"site_without_the_guest": {"neighbours": "12 Ru at a mean 2.66 Å", "Voronoi_volume_A3": 13.2}, "guest_to_neighbours_A": {"Ru": [2.59, 2.59, 2.59, 2.63, 2.63, 2.63, 2.7, 2.7, 2.7, 2.75, 2.75, 2.75]}, "guest_Voronoi_volume_A3": 13.4, "largest_move_of_the_host_A": 0.02, "guest_Bader_charge_e": 0.85, "segregation_energy_eV": 0.08}}, {"form": "in place of Ru, 1.1 Å from the plane (the roomiest site)", "such_places_per_nm2": 2.96, "r²SCAN": {"site_without_the_guest": {"neighbours": "3 Ta at a mean 2.90 Å and 9 Ru at a mean 2.70 Å", "Voronoi_volume_A3": 14.5}, "guest_to_neighbours_A": {"Ru": [2.58, 2.61, 2.63, 2.66, 2.68, 2.74, 2.76, 2.78, 2.79], "Ta": [2.71, 2.95, 3.34]}, "guest_Voronoi_volume_A3": 14.7, "largest_move_of_the_host_A": 0.06, "guest_Bader_charge_e": 0.56, "segregation_energy_eV": 0.17}}], "lowest_form": {"segregation_energy_eV": {"r²SCAN": -0.12, "PBEsol": -0.12, "RPBE": -0.11}, "agreement": "The methods agree on the sign. In r²SCAN, PBEsol and RPBE the interface binds the guest. They span 0.01 eV, or 8% of the largest."}, "cohesion": {"method": "The cell is parted between its two materials by 13 Å of vacuum, with a dipole correction, and relaxed. The change in the work of separation is the guest's energy on the faces less that in its lowest form at the interface (Rice and Wang's measure), so a positive one strengthens it and a negative one embrittles it. This is ideal brittle parting, with no plasticity, and it matters only as far as the guest gathers there. r²SCAN relaxed 4 of the potential's forms on the faces. The two materials stay joined at the cell's second interface.", "lab_check": "This sort missed its lab check, of the sign of a guest's effect on adhesion. With the guest in the lowest form that counted on either face, r²SCAN (in some cases r²SCAN+rVV10) had the right sign in 12 of 13 cases where it lowers a measured adhesion, and in 6 of 11 where it raises one (3 of 11 before we found values on oxides' faces unsound, and stopped counting them). With the guest kept on the wire's face those were 9 of 13 and 9 of 11. Most of the measurements are loose, and a bare face can be far more reactive than a real one.", "doubts": ["Some of these results are doubtful; see the notes after them."], "with_the_guest_on_the_face_of_the_wire": {"form": "in place of Ru, 2.0 Å beneath the outermost plane of the face of Ru", "r²SCAN": {"site_without_the_guest": {"neighbours": "12 Ru at a mean 2.66 Å", "Voronoi_volume_A3": 13.2}, "guest_to_neighbours_A": {"Ru": [2.56, 2.56, 2.56, 2.68, 2.68, 2.68, 2.71, 2.71, 2.72, 2.72, 2.72, 2.72]}, "guest_Voronoi_volume_A3": 13.4, "largest_move_of_the_host_A": 0.02, "guest_Bader_charge_e": 0.92, "change_in_work_function_eV": -0.05, "segregation_energy_eV": -0.44}, "change_in_work_of_separation_eV_per_guest": {"r²SCAN": -0.32, "PBEsol": -0.28, "RPBE": -0.28}}, "with_the_guest_on_the_face_of_the_other_material": {"form": "added, 1.9 Å beyond the outermost plane of the face of TaN", "r²SCAN": {"guest_to_neighbours_A": {"Ta": [2.57, 2.57, 2.57]}, "largest_move_of_the_host_A": 0.05, "guest_Bader_charge_e": -0.55, "change_in_work_function_eV": -0.57}}, "notes_on_the_results": {"doubts": ["In r²SCAN, on the faces, the cell without the guest is magnetic, which may be an artefact.", "The clean Ru parts more easily within itself, so this isn't where the joint would break, and its own atoms may also gain by staying on the other face."]}}, "structure": {"about": "The lowest form at the interface, relaxed in r²SCAN, in Å, from the guest outwards. The interface is normal to z.", "cell": [[10.817, 0.0, 0.0], [-5.409, 9.368, 0.0], [-5.409, 3.123, 23.869]], "atoms": "Mo 0.00 0.00 0.00; Ru 1.28 0.81 2.13; Ru 0.02 -1.54 -2.15; Ru -1.34 0.82 -2.15; Ru 1.36 0.81 -2.16; Ru -1.33 -2.34 -0.07; Ru -2.70 0.03 -0.03; Ru -1.38 0.86 2.15; Ru 2.70 0.02 -0.04; Ru 1.40 -2.33 -0.03; Ru 1.32 2.38 -0.07; Ru 0.03 -1.68 2.15; Ru -1.35 2.40 -0.03; Ru -2.59 -1.52 2.08; Ru -2.68 -1.52 -2.17; Ru 2.71 -1.51 2.15; Ru 2.71 -1.52 -2.16; Ru 0.01 3.17 -2.17; Ru -0.04 3.24 2.08; Ru 0.02 0.02 -4.30; Ta -0.58 -0.50 4.38; Ru 2.59 3.20 1.99; Ru 3.96 0.87 2.13; Ru -4.01 0.83 2.13; Ru -4.03 -2.26 -0.07; Ru 1.38 -3.87 -2.16; Ru -1.32 -3.87 -2.19; Ru -2.71 3.12 2.13; Ru -4.05 0.82 -2.15; Ru -1.32 -4.00 1.99; Ru 4.07 -2.27 -0.03; Ru 4.05 0.82 -2.16; Ru 4.03 2.37 -0.07; Ru 0.04 -4.68 -0.07; Ru -2.69 3.17 -2.15; Ru -4.05 2.37 -0.03; Ru 2.70 3.15 -2.19; Ru 1.40 -3.94 2.13; Ta 0.30 2.28 4.39; Ta 2.36 0.14 4.40; Ru -2.70 0.03 -4.30; Ru -1.33 2.38 -4.29; Ru -1.34 -2.31 -4.34; Ru 1.38 -2.31 -4.33; Ru 2.71 0.04 -4.33; Ru 1.36 2.38 -4.34; Ta 1.48 -2.66 4.40; Ru -2.69 -4.65 -0.12; Ru 2.75 -4.63 -0.02; Ta -2.68 1.61 4.40; Ru -5.42 0.06 -0.02; Ta -1.46 -3.32 4.39; Ta -3.59 -1.30 4.38; N 0.67 0.63 5.87; Ru 4.08 -3.85 -2.16; Ru 5.42 -1.50 -2.16; Ru 4.17 -3.80 2.12; Ru 5.46 -1.45 2.12; N -2.28 -0.08 5.84; N -0.19 -2.21 5.87; Ru 0.02 -4.64 -4.33; Ru -4.04 2.40 -4.29; Ru 4.07 -2.29 -4.32; Ru 4.06 2.39 -4.33; Ta 4.34 -2.03 4.40; Ta -1.90 4.48 4.38; Ru -1.34 0.78 -6.37; Ru -5.44 3.08 2.07; Ru 0.02 -1.55 -6.43; Ru -5.40 3.15 -2.17; Ru 1.34 0.79 -6.44; N -1.43 2.80 5.84; N 2.72 -1.51 5.88; Ta 0.98 5.13 4.38; Ru 2.73 -4.63 -4.31; Ru 5.40 0.05 -4.31; N 1.51 3.51 5.84; N 3.58 1.36 5.87; Ru 5.43 -4.61 -0.07; Ta -5.57 0.85 4.38; Ru -2.71 -1.52 -6.42; Ru 0.03 3.15 -6.42; Ru 2.72 -1.52 -6.45; N -3.13 -2.97 5.83; Ta -0.61 -0.55 7.26; Ta -4.75 3.85 4.38; N -4.34 2.10 5.84; Ru -2.65 3.18 -6.37; Ru -4.08 0.85 -6.38; Ta 0.24 2.32 7.26; Ta 2.31 0.17 7.27; Ru 4.04 0.83 -6.43; Ru 1.41 -3.87 -6.45; Ru -1.33 -3.86 -6.47; Ru 2.72 3.16 -6.47; N -5.21 -0.81 5.87; Ta 1.47 -2.71 7.27; Ta -2.68 1.61 7.26; Ru 6.86 -3.78 1.97; Ru 6.78 -3.84 -2.19; Ta -1.44 -3.43 7.26; Ta -3.53 -1.28 7.26; Ru 5.43 -4.64 -4.33; Ru 6.77 -2.30 -4.33; N 4.78 -3.69 5.86; N -3.51 5.00 5.87; Ru 4.09 -3.84 -6.43; Ru 5.40 -1.48 -6.44; Ru -0.08 -0.06 -8.59; Ta 4.39 -2.00 7.27; Ta -1.85 4.48 7.26; N 0.64 0.64 8.70; Ru -1.30 2.29 -8.45; Ru -2.79 0.07 -8.45; Ru -5.38 3.19 -6.42; N -0.20 -2.23 8.70; Ta 1.06 5.20 7.26; N -2.28 -0.08 8.70; Ru 1.38 2.35 -8.59; Ru -1.45 -2.30 -8.60; Ru 2.68 0.03 -8.62; Ru 1.41 -2.33 -8.62; Ta -5.59 0.89 7.26; N 2.72 -1.52 8.70; Ta -7.56 3.02 4.39; N -1.43 2.80 8.70; Ta -4.76 3.78 7.26; N 1.48 3.52 8.70; Ru -3.97 2.46 -8.45; N -6.42 4.29 5.84; N -3.11 -2.96 8.70; Ru 0.04 -4.62 -8.59; Ru 4.08 -2.25 -8.62; Ru 4.13 2.48 -8.60; N -4.35 2.09 8.70; Ru 6.77 -3.86 -6.47; Ru 5.39 0.17 -8.59; N -5.18 -0.79 8.70; Ta -0.61 -0.56 10.13; Ru 2.85 -4.67 -8.59; Ru 8.13 -4.64 -4.35; Ta 2.31 0.17 10.12; Ta 0.23 2.32 10.14; N -0.60 5.68 8.70; Ta 1.47 -2.71 10.12; Ta -2.69 1.61 10.14; N -3.52 4.97 8.70; Ta -3.53 -1.28 10.13; Ta 0.66 0.72 -10.86; Ta -7.67 3.05 7.26; Ta -2.16 -0.12 -10.85; Ta -0.16 -2.26 -10.85; Ru 6.74 -2.29 -8.59; Ta 4.39 -2.00 10.12; Ta -1.85 4.48 10.13; Ru 5.48 -4.74 -8.60; Ta 2.72 -1.52 -10.86; Ta -1.46 2.92 -10.85; N -7.25 1.37 8.70; Ta 3.52 1.35 -10.85; N 0.66 0.62 11.53; Ta -5.59 0.89 10.13; N -6.43 4.26 8.70; N -0.19 -2.22 11.53; N -2.29 -0.08 11.56; Ta -4.76 3.78 10.14; Ta 1.81 -4.42 -10.86; Ta -4.44 2.01 -10.85; N 2.72 -1.52 11.50; N -1.43 2.79 11.56; N 1.49 3.50 11.57; Ta 5.69 -0.85 -10.86; N -3.14 -2.96 11.57; Ta 4.81 -3.64 -10.85; N -4.34 2.10 11.56; N -5.21 -0.80 11.53; Ru 8.13 -4.64 -8.60; N -0.63 5.68 11.53; N -3.51 4.99 11.53; Ta -7.67 3.05 10.14; Ta -6.85 5.93 10.14; N -7.24 1.35 11.53; Ta 7.76 -2.99 -10.89; N -6.42 4.28 11.57; Ta 6.89 -5.79 -10.89; Ta -9.76 5.20 10.14; Ta 9.74 -5.15 -10.89"}, "run_times": ["relaxations with the learned potential PET-MAD, which propose the guest's sites, 3 runs (96 to 187 atoms): 136 to 294 s each on 16 vCPUs (AMD EPYC).", "r²SCAN relaxation, 4 runs (96 to 97 atoms): 80 to 563 s each on 8 vCPUs (AMD EPYC, Intel Xeon).", "r²SCAN single point, with a search for lower electronic states, in the DFT code, 2 runs (96 atoms): 664 to 874 s each on 8 vCPUs (AMD EPYC).", "PBEsol stresses of the perfect crystal, for its lattice, in the DFT code (2 atoms): 13 s on 16 vCPUs (AMD EPYC).", "PBEsol single point, with a search for lower electronic states, in the DFT code, 2 runs (96 atoms): 578 to 681 s each on 8 vCPUs (AMD EPYC).", "RPBE stresses of the perfect crystal, for its lattice, in the DFT code (2 atoms): 13 s on 16 vCPUs (AMD EPYC).", "RPBE single point, with a search for lower electronic states, in the DFT code, 2 runs (96 atoms): 578 to 588 s each on 8 vCPUs (AMD EPYC).", "r²SCAN relaxation, 11 runs (187 to 188 atoms): 403 to 982 s each on 16 vCPUs (AMD EPYC, Intel Xeon).", "r²SCAN single point, with a search for lower electronic states, in the DFT code, 8 runs (187 atoms): 1,638 to 3,814 s each on 16 vCPUs (AMD EPYC, Intel Xeon).", "PBEsol single point, with a search for lower electronic states, in the DFT code, 4 runs (187 atoms): 39 to 51 s each on one H200.", "RPBE single point, with a search for lower electronic states, in the DFT code, 4 runs (187 atoms): 46 to 58 s each on one H200.", "r²SCAN relaxation, 4 runs (187 atoms): 18 to 22 s each on one H200.", "r²SCAN single point, with a search for lower electronic states, in the DFT code, 2 runs (187 atoms): 105 to 308 s each on one H200.", "r²SCAN single point, with a search for lower electronic states, in the DFT code (188 atoms): 3,348 s on 32 vCPUs (Intel Xeon).", "PBEsol single point, with a search for lower electronic states, in the DFT code (188 atoms): 1,423 s on 32 vCPUs (Intel Xeon).", "RPBE single point, with a search for lower electronic states, in the DFT code (188 atoms): 3,280 s on 32 vCPUs (Intel Xeon)."]}